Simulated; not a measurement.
{"formula": "Ca4CuAu", "space_group": "C2/c", "property": "electric field gradients and quadrupole couplings", "method": {"name": "r²SCAN", "program": "dft", "known_error": "These runs use's own PAW data, which differ from the ground state's."}, "notes": ["The gradients are for atoms at rest. Vzz is the tensor's principal value of largest size. A coupling is the size of eQVzz/h, for the isotope's tabulated quadrupole moment Q (Stone, IAEA, INDC(NDS)-0833, 2021). A site's number counts its element's sites in the structure's order.", "Spin–orbit coupling is left out, which can move the gradients at and beside Au. In our tests it moved some heavy elements' by next to nothing, and Bi's in Bi₂Se₃ by over half."], "caution": "Some of these results are doubtful; see the notes after them.", "values": {"sites": {"Ca1": {"Vzz_1e21_V_per_m2": -1.91, "asymmetry": 0.86, "isotope": "43Ca", "quadrupole_coupling_size_MHz": 1.88, "highest_NQR_line_MHz": 0.371}, "Ca2": {"Vzz_1e21_V_per_m2": -1.2, "asymmetry": 0.91, "isotope": "43Ca", "quadrupole_coupling_size_MHz": 1.18, "highest_NQR_line_MHz": 0.231}, "Cu": {"Vzz_1e21_V_per_m2": -3.07, "asymmetry": 0.26, "isotope": "63Cu", "quadrupole_coupling_size_MHz": 16.3, "highest_NQR_line_MHz": 8.25}, "Au": {"Vzz_1e21_V_per_m2": -13.9, "asymmetry": 0.14, "Vzz_axis": "at 61° to its shortest bond (to Ca)", "isotope": "197Au", "quadrupole_coupling_size_MHz": 184, "highest_NQR_line_MHz": 92.2}}}, "structure": {"cell": {"a": 8.6, "b": 12.587, "c": 6.811, "beta": 105.54}, "sites": [["Ca", "8f", 0.0966, 0.1797, 0.0323], ["Ca", "8f", 0.1913, 0.4287, 0.4471], ["Cu", "4e", 0, 0.9999, 0.25], ["Au", "4e", 0, 0.6293, 0.25]], "relaxed_in": "r²SCAN", "starting_structure": "a calculated one from the Alexandria database"}, "ground_state": {"method": "r²SCAN", "program": "dft", "energy_above_hull_meV_per_atom": 78, "magnetic_order": "none"}, "notes_on_the_results": {"notes": ["By Löwdin's projections in the DFT code, Au's d orbitals hold 9.69 electrons, and dxy + dx²−y² − (dxz + dyz)/2 − dz² is −0.01, with z along the axis of Vzz. These counts move charge from anions to cations, so they compare only between sites with like neighbours, and to about 0.03 electron. A positive imbalance makes Vzz more positive, but uneven p orbitals, which aren't counted, often outweigh it.", "The gradient at Au is less sure than the known error says. Those of linear gold(I) were 11 to 38% too small, and those of square-planar gold(III) up to 1.9 mm/s off, most of all where the measured one is near zero.", "At Ca1, Ca2 and Cu, a coarser mesh of k-points may change the gradient by up to a quarter, or by 0.04 × 10²¹ V/m² where it is small.", "Where the asymmetry is near 1, Vzz's sign and axis say little."]}, "run_times": {"this_property": ["r²SCAN single point with electric field gradients (12 atoms, 576 k-points): 49 s on 16 vCPUs (Intel Xeon).", "r²SCAN single point with electric field gradients on a coarser k-mesh as a check (12 atoms, 270 k-points): 1.7 min on 4 vCPUs (Intel Xeon).", "r²SCAN single point (12 atoms, 270 k-points): 33 s on 16 vCPUs (Intel Xeon).", "Together these used 29 vCPU-minutes."]}}